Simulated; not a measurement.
{"formula": "SnGeS2", "space_group": "Pmn2_1", "property": "Bader charges", "method": {"name": "r²SCAN+rVV10, with Bader's analysis of the density", "program": "our DFT code", "known_error": "In our tests on over 100 crystals, our DFT code's and VASP's mean charges of an element differed by 0.01 e in the median, and by about 0.3 e at most, in perchlorates, where our DFT code's match a calculation with all the electrons."}, "notes": ["Sites are numbered by element in the order of the structure's list, and are given only where an element's atoms differ by 0.05 e or more.", "A Bader charge is not an oxidation state: in a salt it's usually smaller, and in an alloy it also counts how the atoms share the space.", "Our own script averages the atoms' charges, and gives any maximum of the density on a bond between two like atoms of a non-metal or metalloid to those atoms.", "The values leave out spin–orbit coupling."], "caution": "The crystal's structure or ground state is in some doubt; see the notes after the results.", "values": {"mean_charges_e": {"Sn": 1.04, "Ge": 0.83, "S": -0.94}, "charges_of_unlike_sites_e": {"S1": -0.87, "S2": -1.01}, "mean_basin_volumes_Å3": {"Sn": 21.9, "Ge": 18.7, "S": 25.1}}, "structure": {"cell": {"a": 3.787, "b": 10.806, "c": 4.441}, "sites": [["Sn", "2a", 0, 0.1382, 0], ["Ge", "2a", 0, 0.6217, 0.242], ["S", "2a", 0, 0.4054, 0.3924], ["S", "2a", 0, 0.8975, 0.8962]], "relaxed_in": "r²SCAN+rVV10", "starting_structure": "a calculated one from the Open Quantum Materials Database"}, "ground_state": {"method": "r²SCAN+rVV10", "program": "our DFT code", "energy_above_hull_meV_per_atom": 24, "magnetic_order": "none"}, "notes_on_the_results": {"notes": ["The remaining notes are on the crystal's structure and ground state.", "At its size, the gap in r²SCAN+rVV10 is typically 20 to 40% too narrow, by our tests, and can be under half the real one."]}, "run_times": {"this_property": ["Our DFT code, r²SCAN+rVV10 single point with Bader charges (8 atoms, 210 k-points): 24 s on 4 vCPUs (AMD EPYC)."]}}